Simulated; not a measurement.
{"formula": "SrFe4Sn6", "space_group": "Fmm2", "property": "Bader charges", "method": {"name": "r²SCAN, with Bader's analysis of the density", "program": "our DFT code", "known_error": "In our tests on over 100 crystals, our DFT code's and VASP's mean charges of an element differed by 0.01 e in the median, and by about 0.3 e at most, in perchlorates, where our DFT code's match a calculation with all the electrons."}, "notes": ["Sites are numbered by element in the order of the structure's list, and are given only where an element's atoms differ by 0.05 e or more.", "A Bader charge is not an oxidation state: in a salt it's usually smaller, and in an alloy it also counts how the atoms share the space.", "Our own script averages the atoms' charges, and gives any maximum of the density on a bond between two like atoms of a non-metal or metalloid to those atoms.", "Electrons between the atoms, as in an electride, count as an atom's unless the density has a maximum there.", "The values leave out spin–orbit coupling.", "The remaining notes are on the crystal's structure and ground state.", "r²SCAN puts the magnetic metals Cr, Fe and Co too low in energy beside many of their compounds, so one that has been made can seem unstable, most of all where that element is among its competing phases. r²SCAN puts grey tin, the reference for Sn, about 0.1 eV per atom too far below white tin, the metal (against the real difference in Mehl et al., arXiv:2010.07168). So a metal's formation energy can be about 0.1 eV too high for each Sn atom, as our fit to measured intermetallics also finds, with a wide scatter. That changes its energy above the hull only where elemental Sn is a competing phase.", "r²SCAN can give a metal moments that are too large, or that the real one lacks, and can choose the wrong order."], "structure": {"cell": {"a": 9.592, "b": 10.329, "c": 9.53}, "sites": [["Sr", "4a", 0, 0, 0], ["Fe", "8c", 0, 0.149, 0.4456], ["Fe", "8d", 0.1297, 0, 0.5941], ["Sn", "8b", 0.25, 0.25, 0.0085], ["Sn", "8c", 0, 0.2099, 0.7232], ["Sn", "8d", 0.1882, 0, 0.304]], "relaxed_in": "r²SCAN", "starting_structure": "a calculated one from the Alexandria database"}, "values": {"mean_charges_e": {"Sr": 1.33, "Fe": -0.02, "Sn": -0.21}, "charges_of_unlike_sites_e": {"Fe1": -0.08, "Fe2": 0.04, "Sn1": -0.23, "Sn2": -0.17, "Sn3": -0.22}, "mean_basin_volumes_Å3": {"Sr": 19.2, "Fe": 14.0, "Sn": 26.8}}, "ground_state": {"method": "r²SCAN", "program": "our DFT code", "energy_above_hull_meV_per_atom": 159, "magnetic_order": "ferromagnetic"}, "notes_on_the_results": {"notes": ["The remaining notes are on the crystal's structure and ground state.", "The crystal's relaxation began in space group Cm with 11 atoms in the primitive cell, and ended within 0.03 Å of the higher symmetry of space group Fmm2."]}, "run_times": {"this_property": ["Our DFT code, r²SCAN single point with Bader charges (11 atoms, 432 k-points, spin-polarised): 2.0 min on 16 vCPUs (Intel Xeon)."]}}